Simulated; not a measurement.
{"conductor": "TaN (WC type)", "space_group": "P-6m2 (187)", "shape": "a free-standing wire along [2-1-10]", "atoms_in_the_bare_cut's_repeat": "Ta2N2", "nominal_diameter_nm_at_r²SCAN's_lattice": 0.43, "series": ["The wires of TaN (WC type) along [2-1-10]"], "about": "The ballistic conductance counts the channels that are open along the current, with the atoms at rest. It's the most that this perfect periodic structure could pass, with ideal contacts, and isn't a resistivity: a real line conducts far less once it's longer than a mean free path, and roughness can scatter its surface's states most.", "method": "Plane-wave PAW DFT in VASP, in r²SCAN, PBEsol and RPBE, at 450 eV, with the datasets N and Ta_pv, about 11 Å of vacuum and no dipole correction. The structure is r²SCAN's, and in PBEsol and RPBE it's scaled evenly to that method's own bulk volume, without being relaxed again. The self-consistent run, which gives the work function, has a Gaussian smearing of 0.06 eV, and k-points that span 60 Å or more. In its fixed potential we took the bands and their slopes at 126 k-points in r²SCAN, on a mesh that is 10 times as fine near the Fermi level. Our own script then continued each level linearly across its cell of that mesh, found the chemical potential at 300 K, and averaged the number of open channels over the electrons' energies. The bulk's values are calculated likewise, along the same direction. The nominal diameter and cross-section are those of a cylinder that holds the conductor's atoms at the bulk's mean volume for an atom. The excess energy is at 0 K, over as much of the bulk crystal as its atoms make. 1 fΩ m² is 10⁻¹⁵ Ω m², and one quantum is 77.5 µS.", "structure_found_by": "Of the round cuts of about this diameter through the crystal, we took the one that breaks the fewest bonds for its girth and keeps near the formula, by a count of bonds and not by DFT. It keeps r²SCAN's bulk lattice along its axis, in the shortest repeat. PBEsol relaxed all its atoms, both as cut and from a shaken start with no symmetry. The shaken one ended 0.047 eV lower, and r²SCAN then relaxed that. Longer repeats and other packings weren't searched, so it needn't be the lowest form, and a real wire might reconstruct or break up. r²SCAN's relaxation has 0.1 eV of smearing, and k-points that span 40 Å or more. With those it also tried a start with parallel moments and one with mixed signs. The cell is 0.079 eV lower with moments, so it was relaxed again with them, and the other methods start from those. Each method's final run also started from larger moments, whose state is taken, with no further relaxation, if it's over 3 meV lower. r²SCAN was also searched again with its final run's settings, from parallel and mixed moments, and the lowest settled state is taken if it's over 3 meV lower, in that method alone and with no further relaxation. Another magnetic order may be lower still.", "tests": "Our sums gave free electrons' exact conductance within 1% in one, two and three dimensions, but they can miscount at a node or a small gap, usually upwards, unless the mesh there is very fine. Several metals' bulk conductances are within about 1% of those that a second code, our DFT code, gave by another method, and CoSi's and CuAl2's within 3%. A finer mesh moved most tested bulks' by at most about 1%. In six wires, of Cu, Ru, Mo, NiAl, CoSi and NbAs, a cutoff of 600 eV, 5 Å more vacuum or denser k-points in the self-consistent run moved r²SCAN's conductance by at most 1.3%, its excess energy by 0.2% and its work function by 0.09 eV (2%). Two other settings matter more. ", "lab_check": "The conductance hasn't been checked against measurements. The work functions missed our check, on 24 clean faces of ten elements, in films of 1.5 nm or more, against Derry, Kern and Worth's recommended values (as arXiv:1902.07811 quotes them). On average r²SCAN's were 0.28 eV (5.9%) off, PBEsol's 0.20 eV (4.2%) and RPBE's 0.41 eV (8.7%), mostly too low, where our mark was 5%. Their changes between faces were 38 to 43% off, against a mark of 35%, though about 89% had the right sign.", "doubts": ["Some of these results are doubtful; see the notes after them."], "results": {"r²SCAN": {"ballistic_conductance_along": {"[2-1-10]": {"in_quanta_of_2e2_over_h": 1.5, "per_area_of_the_cross_section_per_fOhm_m2": 0.791, "the_bulk's_per_fOhm_m2": 0.0358, "over_the_bulk's": 22.1, "quanta_with_the_chemical_potential_shifted_by_eV": {"-0.2": 1.36, "-0.1": 1.47, "+0.1": 1.5, "+0.2": 1.49}, "percent_in_the_up_spin": 100, "conductivity_over_the_bulk's_if_all_states_had_one_lifetime": 34.0}}, "density_of_states_at_the_chemical_potential_per_eV_and_atom_of_the_conductor": 0.27, "the_bulk's_density_of_states": 0.0277, "work_function_eV": 4.28, "excess_energy_eV_per_atom": 2.104, "excess_energy_per_nominal_surface_J_m2": 3.38, "moments_in_the_atoms'_spheres_muB": {"least": -0.13, "most": 0.17, "sum": 0.02}}, "PBEsol": {"lengths_scaled_by": 0.9952, "ballistic_conductance_along": {"[2-1-10]": {"in_quanta_of_2e2_over_h": 1.67, "per_area_of_the_cross_section_per_fOhm_m2": 0.888, "the_bulk's_per_fOhm_m2": 0.0464, "over_the_bulk's": 19.1, "quanta_with_the_chemical_potential_shifted_by_eV": {"-0.2": 1.82, "-0.1": 1.97, "+0.1": 2.09, "+0.2": 2.65}, "percent_in_the_up_spin": 90, "conductivity_over_the_bulk's_if_all_states_had_one_lifetime": 26.7}}, "density_of_states_at_the_chemical_potential_per_eV_and_atom_of_the_conductor": 0.628, "the_bulk's_density_of_states": 0.0345, "work_function_eV": 4.18, "excess_energy_eV_per_atom": 2.204, "excess_energy_per_nominal_surface_J_m2": 3.57, "moments_in_the_atoms'_spheres_muB": {"least": -0.07, "most": 0.16, "sum": 0.07}}, "RPBE": {"lengths_scaled_by": 1.0087, "ballistic_conductance_along": {"[2-1-10]": {"in_quanta_of_2e2_over_h": 1.58, "per_area_of_the_cross_section_per_fOhm_m2": 0.82, "the_bulk's_per_fOhm_m2": 0.0413, "over_the_bulk's": 19.8, "quanta_with_the_chemical_potential_shifted_by_eV": {"-0.2": 1.63, "-0.1": 1.92, "+0.1": 1.52, "+0.2": 1.95}, "percent_in_the_up_spin": 95, "conductivity_over_the_bulk's_if_all_states_had_one_lifetime": 29.8}}, "density_of_states_at_the_chemical_potential_per_eV_and_atom_of_the_conductor": 0.458, "the_bulk's_density_of_states": 0.034, "work_function_eV": 4.09, "excess_energy_eV_per_atom": 1.775, "excess_energy_per_nominal_surface_J_m2": 2.8, "moments_in_the_atoms'_spheres_muB": {"least": -0.1, "most": 0.17, "sum": 0.05}}, "PBEsol+SOC": {"no_result": "It's magnetic in PBEsol, and we added spin–orbit coupling only where there are no moments."}}, "agreement_on_the_conductance_per_area": {"[2-1-10]": {"range_across_methods_as_percent_of_their_mean": 12, "it_is": "above the bulk's in every method"}}, "inside_the_wire": {"about": "In r²SCAN. The shares of the conductance along [2-1-10] weigh each state by its projections on the atoms' spheres, which favour d orbitals.", "a_bond_joins_atoms_of_the_ideal_cut_within_A": 2.67, "percent_of_the_bulk's_bonds_lost": 50, "mean_change_in_a_bond's_length_percent": -7.9, "widest_distance_across_between_nuclei_A": 2.6, "percent_of_atoms_that_lost_a_bond": 100, "percent_of_the_conductance_on_those": 100}, "structure_in_r²SCAN": {"repeat_A": [[2.9372, 0.0, 0.0]], "currents'_directions": {"[2-1-10]": [1.0, 0.0, 0.0]}, "atoms_A": [["Ta", 0.027, 3.576, 4.681], ["N", 0.022, 4.804, 6.05], ["N", 0.026, 2.249, 6.364], ["Ta", 1.496, 3.419, 6.926]], "their_moments_muB": [-0.13, -0.01, -0.01, 0.18]}, "notes_on_the_results": {"doubts": ["It has moments in r²SCAN, unlike the bulk in these runs. r²SCAN tends to overestimate a metal's moments, so they may be too large or spurious."]}, "run_times": ["r²SCAN relaxation of a bulk crystal, in VASP, 2 runs (2 atoms): 12 to 44 s each on 16 vCPUs (AMD EPYC, Intel Xeon).", "r²SCAN bands of a bulk crystal, in VASP (2 atoms): 494 s on 16 vCPUs (AMD EPYC).", "PBEsol relaxation of a bulk crystal, in VASP, 2 runs (2 atoms): 13 to 15 s each on 16 vCPUs (Intel Xeon).", "PBEsol bands of a bulk crystal, in VASP (2 atoms): 133 s on 16 vCPUs (Intel Xeon).", "RPBE relaxation of a bulk crystal, in VASP, 2 runs (2 atoms): 20 to 30 s each on 16 vCPUs (AMD EPYC).", "RPBE bands of a bulk crystal, in VASP (2 atoms): 160 s on 16 vCPUs (AMD EPYC).", "PBEsol bands with spin–orbit coupling of a bulk crystal, in VASP (2 atoms): 772 s on 16 vCPUs (AMD EPYC).", "PBEsol relaxation of a wire, in VASP, 2 runs (4 atoms): 29 to 75 s each on 16 vCPUs (AMD EPYC, Intel Xeon).", "r²SCAN relaxation of a wire, in VASP, 2 runs (4 atoms): 67 to 98 s each on 16 vCPUs (AMD EPYC).", "r²SCAN single point of a wire, in VASP, 5 runs (4 atoms): 50 to 182 s each on 16 vCPUs (AMD EPYC, Intel Xeon).", "r²SCAN relaxation of a wire, in VASP, which ended unfinished (4 atoms): 153 s on 16 vCPUs (Intel Xeon).", "r²SCAN bands of a wire, in VASP (4 atoms): 706 s on 16 vCPUs (Intel Xeon).", "r²SCAN single point of a bulk crystal, in VASP (2 atoms): 99 s on 16 vCPUs (AMD EPYC).", "PBEsol bands of a wire, in VASP (4 atoms): 225 s on 16 vCPUs (AMD EPYC).", "PBEsol single point of a wire, in VASP (4 atoms): 44 s on 16 vCPUs (AMD EPYC).", "PBEsol single point of a bulk crystal, in VASP (2 atoms): 27 s on 16 vCPUs (AMD EPYC).", "RPBE bands of a wire, in VASP (4 atoms): 187 s on 16 vCPUs (AMD EPYC).", "RPBE single point of a wire, in VASP (4 atoms): 39 s on 16 vCPUs (Intel Xeon).", "RPBE single point of a bulk crystal, in VASP (2 atoms): 30 s on 16 vCPUs (Intel Xeon)."]}